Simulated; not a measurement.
{"formula": "Mn4Ni5Si3", "space_group": "Amm2", "property": "altermagnetism and spin splitting", "method": {"name": "r²SCAN", "program": "dft", "known_error": "Its classing of a given order agreed with a second analysis for all 137 antiferromagnets in our tests, so it is as sure as the calculated order and structure."}, "notes": ["The remaining notes are on the crystal's structure and ground state.", "r²SCAN can give a metal moments that are too large, or that the real one lacks, and can choose the wrong order.", "r²SCAN's large moments on Mn made several metals' volumes over 5% too large in our tests."], "caution": "The crystal's structure or ground state is in some doubt; see the notes after the results.", "structure": {"cell": {"a": 7.441, "b": 4.769, "c": 8.123}, "sites": [["Mn", "4c", 0.1799, 0, 0], ["Mn", "4c", 0.3111, 0, 0.3312], ["Ni", "2a", 0, 0, 0.4895], ["Ni", "4d", 0, 0.2456, 0.2476], ["Ni", "4e", 0.5, 0.2494, 0.0908], ["Si", "2b", 0.5, 0, 0.8503], ["Si", "4c", 0.2418, 0, 0.6565]], "relaxed_in": "r²SCAN", "starting_structure": "a calculated one from the Alexandria database"}, "values": {"is_altermagnet": false, "largest_spin_moment_within_a_sphere_μB": 3.8, "best_other_order_less_best_altermagnet_meV_per_magnetic_atom": -19}, "ground_state": {"method": "r²SCAN", "program": "dft", "energy_above_hull_meV_per_atom": 37, "magnetic_order": "antiferromagnetic"}, "notes_on_the_results": {"notes": ["In the calculated order, spins are opposed in all of the Mn1–Mn1 pairs at 2.68 Å and in all of the Mn2–Mn2 pairs at 2.81 Å. An element's sites are numbered as they come in the structure. The real crystal's pattern can be another.", "It isn't an altermagnet, since a translation takes one spin's atoms to the other's, which makes the two spins' bands the same at every k-point. Of the orders that were searched, the best altermagnet lies 19 meV per Mn higher. That compares the best order of each sort on the structure and k-points of the search's rougher runs, and so leaves out what each gains by relaxing.", "The remaining notes are on the crystal's structure and ground state.", "In its magnetic order, a distortion strains the crystal by up to 0.6% and shifts atoms by up to 0.03 Å, which is averaged out in the structure that is given."]}}